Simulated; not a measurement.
{"formula": "Pd5B2", "space_group": "C2/c", "property": "orbital make-up of the electronic states", "method": {"name": "r²SCAN, with Löwdin's projections of the states", "program": "our DFT code", "known_error": "In our tests on 61 crystals, our DFT code and VASP agreed within 0.05 eV on a centre and 1 point on a share nine times in ten, but another choice of orbitals often changes a share by 10 to 60% of itself, and typically moves a centre by 0.1 eV, or by 0.3 for an early metal's d and 0.7 for a metal's p."}, "notes": ["Our DFT code projects the states on free atoms' orbitals, made orthogonal by Löwdin's method, and our own script averages over energy, so counts and shares are approximate.", "A shell's centre is the mean energy of the middle 80% of its filled states, over all its element's atoms, and its marks are the means around their 10% and 90% points. Its count includes its share of the bonds, so a formally empty shell has one too.", "Energies are from the Fermi level, and states are counted down to −12 eV, or −17 for B 2p. A shell may have gaps between its marks, so its centre is a mean and needn't be a level. Weight in a distant band can pull a mark far out, and the centre too.", "Densities of states are of both spins, and are converged to about 5%, except beside narrow peaks and in dips. Those at the Fermi level are averaged over about 0.1 eV, so beside a steep edge they take in its tail.", "The rest of the states lies in shells that aren't named, such as most elements' outer s, or in no orbital, as between the atoms. Most metals' empty p shells aren't projected on, so their neighbours' counts and shares take in part of that weight."], "values": {"filled_shells": {"Pd 4d": {"electrons_per_atom": 9.2, "centre_eV": -3.29, "lower_mark_eV": -5.8, "upper_mark_eV": -1.2}, "B 2p": {"electrons_per_atom": 2.3, "centre_eV": -4.69, "lower_mark_eV": -6.5, "upper_mark_eV": -1.2}}, "states_at_the_fermi_level_per_eV_per_atom": 0.31, "mean_states_per_eV_per_atom_in_ranges_from_the_fermi_level": {"−1.5 to 0 eV": 0.77, "−0.3 to 0 eV": 0.32, "0 to 0.3 eV": 0.3, "0 to 1.5 eV": 0.28}, "shares_at_the_fermi_level_percent": {"Pd 4d": 54, "B 2p": 25, "the rest": 21}, "states_at_the_fermi_level_per_eV_per_atom_of_its_element": {"Pd 4d": 0.24, "B 2p": 0.27}}, "structure": {"cell": {"a": 12.864, "b": 4.961, "c": 5.492, "beta": 97.1}, "sites": [["Pd", "4e", 0, 0.0689, 0.25], ["Pd", "8f", 0.0961, 0.4089, 0.9193], ["Pd", "8f", 0.2121, 0.0709, 0.3149], ["B", "8f", 0.1145, 0.2015, 0.5782]], "relaxed_in": "r²SCAN", "starting_structure": "a measured one from the Crystallography Open Database"}, "ground_state": {"method": "r²SCAN", "program": "our DFT code", "energy_above_hull_meV_per_atom": 8, "magnetic_order": "none"}, "notes_on_the_results": {"notes": ["Within 1.5 eV of the Fermi level the density of states, per eV and atom and averaged over about 0.1 eV, is highest (1.47) at the lower end of that range. Within 1.5 eV of the Fermi level it is lowest (0.26) at the upper end of that range."]}, "run_times": {"this_property": ["Our DFT code, r²SCAN single point with density of states (14 atoms, 448 k-points, 2,352-point k-mesh for the density of states): 86 s on 16 vCPUs (AMD EPYC)."]}}